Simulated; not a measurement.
{"property": "adsorption energy", "adsorbate": "AlCl3", "adsorbate_name": "aluminium trichloride", "adsorbate_formula": "AlCl3", "surface": "bare α-MoO₃(010)", "series": ["Adsorption of the methylaluminium chlorides on bare α-MoO₃(010), changing the number of Cl", "Adsorption of compounds of Al on bare α-MoO₃(010), changing the ligands", "Adsorption of AlCl3 on bare oxides, changing the oxide"], "definition": "The energy of the slab with one adsorbate, less those of the relaxed clean slab and the free adsorbate, so that a negative one means binding. It has no zero-point, thermal or spin–orbit term.", "method": "Plane-wave PAW DFT, with a dipole correction and Gaussian smearing of 0.01 eV, extrapolated to none. r²SCAN+rVV10 relaxed the slabs at a cutoff of 570 eV with a shifted 2×2 mesh. rev-vdW-DF2, RPBE-D3, HSE06-D3 and ωB97M-V are self-consistent single points on those structures, at 510 eV (570 for ωB97M-V). D3 is the dftd3 library's, with zero damping for RPBE and Becke–Johnson damping for HSE06. The free adsorbate is in a box, at Γ. The DFT code's cutoffs are the middle of a smooth edge, and its single points have its search for lower electronic states. The slab's runs have no spin, and that with the adsorbate was tested for a magnetic state.", "slab": "The slab was cut from the bulk crystal, with one double layer of octahedra, of which the lower Mo and two in three of their O are held. Its cell has 54 O and 18 Mo, and one adsorbate on one side, which is 0.77 per nm².", "search": "The learned potential PET-MAD with D3 and another learned potential proposed poses from 208 starts and 48 further moves. DFT took a few steps in 10 trials, and went on to relax 4. The search was for the whole molecule, and didn't look for its reactions, whose products may lie much lower. Starts were put in contact, so a barrier may lie between the gas and a structure here.", "known_errors": "Against 25 measured energies of small molecules on bare MgO, TiO₂ and ZnO, r²SCAN+rVV10 passed our check. It missed them by 0.12 eV on average (20% of their mean), always binding too strongly, and changes between like cases by 0.08 eV (23%). The other methods' errors in the energies were 9% in rev-vdW-DF2, 17% in RPBE-D3, 24% in HSE06-D3 and 19% in ωB97M-V. None of those adsorbates had Al or Cl, so this case counts as unchecked. In 76 adsorptions of molecules on silicon and, less often, its oxide and nitride, mostly weak ones, the mean differences from our values corrected to CCSD(T) were 8% (0.05 eV) for r²SCAN+rVV10, 10% for rev-vdW-DF2, 12% for ωB97M-V, 15% for RPBE-D3 and 17% for HSE06-D3. In 70 random cases, two searches that were at least as thorough as this one differed by over 0.05 eV in five (by up to 1.2 eV, or about 50%), and in a sixth only one of them found a minimum with the molecule whole. So a lower structure is missed in a few per cent or more. In 25 cases, 1.3 to 2 times the area moved the energy by 0.02 eV on average (1%), and 0.19 at most. In 27 cases on nine crystalline faces, a slab half as thick again moved it by 0.01 eV on average (1%) and 0.08 at most, but on rutile TiO₂(110) the thickness moved it by up to 0.3 eV (12%).", "notes": ["The face's indices are those of the setting Pbnm. The slab is one sheet, which is too thin for a step that removes Mo.", "The energies count from a single molecule, but its vapour can be largely dimers or larger clusters, from which it would bind less strongly."], "adsorption_energy_eV": {"r²SCAN+rVV10": -1.1, "rev-vdW-DF2": -0.89, "RPBE-D3": -0.83, "HSE06-D3": -1.09, "ωB97M-V": -1.02}, "agreement": "The 5 functionals agree on the sign. They span 0.27 eV, or 25% of r²SCAN+rVV10's value.", "the_same_from_half_of_Al2Cl6_eV": {"r²SCAN+rVV10": -0.38, "rev-vdW-DF2": -0.26, "RPBE-D3": -0.26, "HSE06-D3": -0.38, "ωB97M-V": -0.33}, "log10_of_the_desorption_rate_per_s": {"about": "Only an estimate, which takes the binding energy for the barrier. Its prefactor of 1e16 per second is assumed, and could be off by two or three powers of ten. Each 0.1 eV of error in the energy is about another, and r²SCAN+rVV10 mostly binds too strongly, so the true rate is probably higher, and may lie outside the range. A reaction may come first.", "150 °C": {"r²SCAN+rVV10": 3, "range_over_the_functionals": [3, 6]}, "300 °C": {"r²SCAN+rVV10": 6, "range_over_the_functionals": [6, 9]}}, "in_r²SCAN+rVV10": {"geometry": {"about": "A bond here is a distance within 0.4 Å of the sum of two covalent radii, or 0.3 Å with H.", "binding": "Its Al is bonded to 1 O of the surface.", "bonds_to_the_surface": {"adsorbate Al (which had bonds to 3 Cl) to surface O (which had bonds to 1 Mo)": {"ang": [1.89], "bond_index_ICOBI": [0.4]}}, "height_of_its_lowest_Cl_over_the_outermost_O_ang": 1.56, "its_most_changed_bonds_free_and_adsorbed_ang": {"Al–Cl": [[2.066, 2.114], [2.066, 2.113], [2.066, 2.087]]}, "angles_free_and_adsorbed_deg": {"at its bonded Al": [[120.0, 120.0, 120.0], [115.0, 117.5, 117.6]]}, "largest_move_in_the_slab_but_for_H_ang": {"O": 0.11}, "shortest_distance_to_its_periodic_images_ang": 7.47}, "parts_of_the_energy_eV": {"straining_the_slab": 0.19, "straining_the_adsorbate": 0.27, "joining_the_two_in_those_shapes": -1.56}, "rVV10's_term_within_the_whole_eV": -0.33, "bader_charges_e": {"net_on_the_adsorbate's_atoms": 0.1, "at_its_closest_bonds_before_and_after": {"adsorbate Al (which had bonds to 3 Cl)": [2.44, 2.5], "surface O (which had bonds to 1 Mo)": [-0.71, -1.02]}}, "dipole_of_the_free_adsorbate_debye": 0.0, "shift_of_the_vacuum_level_on_adsorption_eV": 0.78, "vibrations": {"about": "Harmonic and unscaled. The slab is fixed but for atoms bonded to the adsorbate (unless 6.5 or more times as heavy as their partner), so some modes are partly the slab's. The zero-point change is with all of it fixed. The adsorbed list has only modes with over 12% of their kinetic energy on the adsorbate, so it may lack the Al–O stretching against the surface, in which mostly the slab's lighter atom moves. Modes against the surface are rough, and those under 100 cm⁻¹ aren't listed.", "free_per_cm": [626, 624, 385, 200, 146, 145], "adsorbed_per_cm": [581, 545, 398, 348, 265, 153, 145], "change_of_zero_point_energy_on_adsorption_eV": 0.03}, "other_relaxed_structures": [{"binding": "Its Al is bonded to 1 O of the surface.", "closest_bonds": ["adsorbate Al (which had bonds to 3 Cl) to surface O (which had bonds to 1 Mo), 1.89 Å"], "energy_from_the_same_zero_eV": -1.07}], "structure": {"about": "In Å, from the slab's nearest atom, with z along the outward normal.", "cell_ang": [[11.036, 0.0, 0.0], [0.0, 11.71, 0.0], [0.0, 0.0, 27.0]], "adsorbate": ["Al 0.00 -0.80 1.71", "Cl -1.78 -1.92 1.54", "Cl 1.78 -1.92 1.54", "Cl 0.00 0.82 3.02"], "nearest_atoms_of_the_slab": ["O 0.00 0.00 0.00", "O 0.00 -4.04 -0.02", "O 3.76 0.05 0.00", "O -3.75 0.04 0.00", "O 3.73 -3.97 -0.02", "O -3.72 -3.97 -0.02", "Mo 0.00 0.13 -1.72", "O 0.00 -2.03 -1.82", "O 3.68 -2.02 -1.86", "O -3.68 -2.02 -1.86"]}}, "orbital_levels_from_the_vacuum_eV": {"about": "A thin slab's edges differ from a thick crystal's, and may be those of either face. An empty level within 1.2 eV of the vacuum is left out.", "r²SCAN+rVV10": {"clean_slab_over_the_whole_zone": {"highest_filled": -8.9, "lowest_empty": -6.58}, "free_adsorbate": {"highest_filled": -8.32, "lowest_empty": -1.8}, "clean_slab_on_the_mesh": {"highest_filled": -9.01, "lowest_empty": -6.4}, "with_the_adsorbate_on_the_mesh": {"highest_filled": -8.22, "lowest_empty": -7.17, "shares_of_those_on_the_adsorbate": [0.98, 0.0]}}, "HSE06": {"clean_slab_over_the_whole_zone": {"highest_filled": -9.62, "lowest_empty": -6.35}, "free_adsorbate": {"highest_filled": -9.01, "lowest_empty": -1.85}, "clean_slab_on_the_mesh": {"highest_filled": -9.74, "lowest_empty": -6.15}, "with_the_adsorbate_on_the_mesh": {"highest_filled": -8.84, "lowest_empty": -6.98, "shares_of_those_on_the_adsorbate": [0.98, 0.0]}}}, "runs_below": "They are those on the slab with its adsorbate, and any that ran out of memory. The references' had like inputs, and are left out with their warnings. The first steps were stopped after six on purpose, which the DFT code can call a failure.", "run_times": ["relaxations with a learned potential, and not DFT (76 atoms): 26 s on one shared H100.", "search for poses with the learned potential PET-MAD-S 1.6.0 and D3 (76 atoms): 1,013 s on 16 vCPUs (AMD EPYC).", "r²SCAN+rVV10 first steps from several poses in the DFT code, 3 runs (76 atoms): 211 to 860 s each on 8 vCPUs (AMD EPYC).", "r²SCAN+rVV10 relaxation, 3 runs (76 atoms): 69 to 348 s each on 8 vCPUs (AMD EPYC).", "r²SCAN+rVV10 forces at displaced structures, for vibrations, in the DFT code (76 atoms): 2,379 s on 8 vCPUs (AMD EPYC).", "r²SCAN+rVV10 single point, 2 runs (76 atoms): 440 to 656 s each on 8 vCPUs (AMD EPYC).", "rev-vdW-DF2 and RPBE single points (76 atoms): 84 s on 8 vCPUs (AMD EPYC).", "HSE06 single point (76 atoms): 20 s on one H200.", "ωB97M-V single point (76 atoms): 39 s on one H200."]}